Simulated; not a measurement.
{"material": "amorphous Mg₀.₇Be₀.₃O₁ on 4H-SiC", "family": "amorphous insulators on GaN and silicon carbide", "design": {"channel": "4H-SiC", "host": "Mg", "guest": "Be", "share": 0.3, "nitrogen": 0}, "what": "one periodic stack of amorphous Mg₀.₇Be₀.₃O₁ and 4H-SiC(0001), with two interfaces", "formula": "Be19Mg45C120H24O76Si120", "method": "Quenched from the melt with the learned potential PET-MAD, and partly relaxed in r²SCAN with the channel's inner planes held. The barriers use this stack's line-up, HSE06 edges for the channel, and dielectric-dependent PBE0 edges for the vibrating glass. The channel is two mirrored halves, whose backs are capped with hydrogen and face each other across a gap.", "check_against_measurements": {"summary": "Barriers for holes were compared with 18 photoemission values from three groups, mostly of simple oxides on GaN. A change of insulator within one group's values was 0.63 eV off, against 1.03 eV for predicting no change, but among the metal oxides alone it was hardly better than predicting no change. Barriers for electrons failed the same check (1.6 eV off, no better than no change), and oxynitrides, the interface's own dipole and the other properties are unchecked.", "properties": {"barrier for holes": {"bar": "missed, with an error in a change of 0.63 eV, where 0.5 was allowed and predicting no change gives 1.03", "least_change_taken_as_resolved": "0.65 eV"}}, "failed": {"barrier for electrons": "an error in a change of 1.63 eV, against a bar of 0.50 and 1.60 for predicting no change"}}, "known_limit": "Against 12 measured cases on GaN and SiC, ten of this method's conduction edges were within about 0.8 eV, as often high as low. MgO's was about 3 eV too low, and that of an oxide of Al and Ti 1.5 eV too high. So a change in the barrier for electrons between insulators was no better than predicting none.", "caveats": ["By our own rule, a cell is partly crystallised if its cations' strongest Bragg peak is over half a perfect crystal's. Glassy ones have 0.15 to 0.4 of it, and some lie between.", "The hybrid's gaps of these glasses can miss those of real films by about 2 eV either way. Silica's is 9.9 eV against a measured 8.9 (Afanas'ev and Stesmans, 2000), and MgO's barriers on GaN are 2.3 eV for holes and 0.1 for electrons, against a measured 1.2 and 2.8 (Supardan and colleagues, 2019)."], "why_null": "On GaN, this method put the conduction edge about 3 eV too low for MgO, and 1.5 eV too high for an oxide of Al and Ti, so it gives no barrier for electrons for insulators like those.", "quench_ps": 13.8, "partly_crystallised": false, "strongest_bragg_peak_of_the_cations": 0.347, "barriers_ev": {"electrons": null, "holes": 2.86}, "r2scan_gap_at_one_k_point_ev": 3.123, "largest_force_left_ev_angstrom": 0.05, "structure_from_learned_potential": {"lattice_angstrom": [[9.228, 5.328, 0.0], [-9.228, 5.328, 0.0], [0.0, 0.0, 44.817]], "sites_fractional": [["Si", 0.0018, 0.5035, 0.6124], ["Si", 0.1674, 0.8358, 0.6114], ["Si", 0.9995, 0.0023, 0.6119], ["Si", 0.1668, 0.3366, 0.612], ["Si", 0.3316, 0.6656, 0.6116], ["Si", 0.3338, 0.17, 0.6115], ["Si", 0.4999, 0.5026, 0.6111], ["Si", 0.6629, 0.8382, 0.6119], ["Si", 0.5006, 0.0025, 0.611], ["Si", 0.6668, 0.337, 0.612], ["Si", 0.8338, 0.6708, 0.6117], ["Si", 0.8339, 0.1709, 0.6117], ["C", 0.1664, 0.6688, 0.5976], ["C", 0.3339, 0.003, 0.5977], ["C", 0.1662, 0.1689, 0.598], ["C", 0.3332, 0.5006, 0.5972], ["C", 0.4976, 0.8348, 0.5974], ["C", 0.5006, 0.336, 0.5975], ["C", 0.6668, 0.6713, 0.5981], ["C", 0.8326, 0.0026, 0.5981], ["C", 0.667, 0.17, 0.5977], ["C", 0.8341, 0.5032, 0.5983], ["C", 0.0005, 0.8361, 0.5978], ["C", 0.0005, 0.3366, 0.5979], ["Si", 0.1664, 0.6669, 0.5554], ["Si", 0.3334, 0.0004, 0.5553], ["Si", 0.1665, 0.1671, 0.5555], ["Si", 0.3331, 0.4999, 0.5552], ["Si", 0.4995, 0.8334, 0.5553], ["Si", 0.5, 0.3337, 0.5553], ["Si", 0.6667, 0.6676, 0.5555], ["Si", 0.8332, 0.0004, 0.5555], ["Si", 0.6668, 0.1674, 0.5554], ["Si", 0.8336, 0.5005, 0.5556], ["Si", 0.0, 0.8337, 0.5554], ["Si", 0.0001, 0.334, 0.5555], ["C", 0.1667, 0.5, 0.5414], ["C", 0.3333, 0.8333, 0.5414], ["C", 0.1667, 1.0, 0.5414], ["C", 0.3333, 0.3333, 0.5414], ["C", 0.5, 0.6667, 0.5414], ["C", 0.5, 0.1667, 0.5414], ["C", 0.6667, 0.5, 0.5414], ["C", 0.8333, 0.8333, 0.5414], ["C", 0.6667, 1.0, 0.5414], ["C", 0.8333, 0.3333, 0.5414], ["C", 0.0, 0.6667, 0.5414], ["C", 0.0, 0.1667, 0.5414], ["Si", 0.1667, 0.5, 0.4991], ["Si", 0.3333, 0.8333, 0.4991], ["Si", 0.1667, 1.0, 0.4991], ["Si", 0.3333, 0.3333, 0.4991], ["Si", 0.5, 0.6667, 0.4991], ["Si", 0.5, 0.1667, 0.4991], ["Si", 0.6667, 0.5, 0.4991], ["Si", 0.8333, 0.8333, 0.4991], ["Si", 0.6667, 1.0, 0.4991], ["Si", 0.8333, 0.3333, 0.4991], ["Si", 0.0, 0.6667, 0.4991], ["Si", 0.0, 0.1667, 0.4991], ["C", 0.1667, 0.6667, 0.485], ["C", 0.3333, 0.0, 0.485], ["C", 0.1667, 0.1667, 0.485], ["C", 0.3333, 0.5, 0.485], ["C", 0.5, 0.8333, 0.485], ["C", 0.5, 0.3333, 0.485], ["C", 0.6667, 0.6667, 0.485], ["C", 0.8333, 0.0, 0.485], ["C", 0.6667, 0.1667, 0.485], ["C", 0.8333, 0.5, 0.485], ["C", 0.0, 0.8333, 0.485], ["C", 0.0, 0.3333, 0.485], ["Si", 0.1667, 0.6667, 0.4429], ["Si", 0.3333, 0.0, 0.4429], ["Si", 0.1667, 0.1667, 0.4429], ["Si", 0.3333, 0.5, 0.4429], ["Si", 0.5, 0.8333, 0.4429], ["Si", 0.5, 0.3333, 0.4429], ["Si", 0.6667, 0.6667, 0.4429], ["Si", 0.8333, 0.0, 0.4429], ["Si", 0.6667, 0.1667, 0.4429], ["Si", 0.8333, 0.5, 0.4429], ["Si", 0.0, 0.8333, 0.4429], ["Si", 0.0, 0.3333, 0.4429], ["C", 1.0, 0.5, 0.429], ["C", 0.1667, 0.8333, 0.429], ["C", 0.0, 0.0, 0.429], ["C", 0.1667, 0.3333, 0.429], ["C", 0.3333, 0.6667, 0.429], ["C", 0.3333, 0.1667, 0.429], ["C", 0.5, 0.5, 0.429], ["C", 0.6667, 0.8333, 0.429], ["C", 0.5, 1.0, 0.429], ["C", 0.6667, 0.3333, 0.429], ["C", 0.8333, 0.6667, 0.429], ["C", 0.8333, 0.1667, 0.429], ["Si", 1.0, 0.5, 0.3867], ["Si", 0.1667, 0.8333, 0.3867], ["Si", 0.0, 0.0, 0.3867], ["Si", 0.1667, 0.3333, 0.3867], ["Si", 0.3333, 0.6667, 0.3867], ["Si", 0.3333, 0.1667, 0.3867], ["Si", 0.5, 0.5, 0.3867], ["Si", 0.6667, 0.8333, 0.3867], ["Si", 0.5, 1.0, 0.3867], ["Si", 0.6667, 0.3333, 0.3867], ["Si", 0.8333, 0.6667, 0.3867], ["Si", 0.8333, 0.1667, 0.3867], ["C", 0.1667, 0.6667, 0.3727], ["C", 0.3333, 0.0, 0.3727], ["C", 0.1667, 0.1667, 0.3727], ["C", 0.3333, 0.5, 0.3727], ["C", 0.5, 0.8333, 0.3727], ["C", 0.5, 0.3333, 0.3727], ["C", 0.6667, 0.6667, 0.3727], ["C", 0.8333, 0.0, 0.3727], ["C", 0.6667, 0.1667, 0.3727], ["C", 0.8333, 0.5, 0.3727], ["C", 0.0, 0.8333, 0.3727], ["C", 0.0, 0.3333, 0.3727], ["H", 0.1667, 0.6667, 0.3488], ["H", 0.3333, 0.0, 0.3488], ["H", 0.1667, 0.1667, 0.3488], ["H", 0.3333, 0.5, 0.3488], ["H", 0.5, 0.8333, 0.3488], ["H", 0.5, 0.3333, 0.3488], ["H", 0.6667, 0.6667, 0.3488], ["H", 0.8333, 0.0, 0.3488], ["H", 0.6667, 0.1667, 0.3488], ["H", 0.8333, 0.5, 0.3488], ["H", 0.0, 0.8333, 0.3488], ["H", 0.0, 0.3333, 0.3488], ["Si", 0.0002, 0.5097, 0.0004], ["Si", 0.1668, 0.8354, 0.0004], ["Si", 0.0034, 0.0056, 0.0011], ["Si", 0.1707, 0.3363, 0.0003], ["Si", 0.3391, 0.6691, 0.9995], ["Si", 0.3308, 0.1697, 0.9995], ["Si", 0.5034, 0.5098, 0.9979], ["Si", 0.6741, 0.8409, 0.9999], ["Si", 0.4996, 0.003, 0.9998], ["Si", 0.6682, 0.3359, 0.999], ["Si", 0.8342, 0.6719, 0.0001], ["Si", 0.8346, 0.1702, 0.999], ["C", 0.1712, 0.6708, 0.0137], ["C", 0.3331, 0.0032, 0.0135], ["C", 0.1683, 0.1705, 0.0152], ["C", 0.3366, 0.5032, 0.0139], ["C", 0.5034, 0.8371, 0.0133], ["C", 0.5007, 0.3382, 0.0118], ["C", 0.6689, 0.6714, 0.0137], ["C", 0.8375, 0.0065, 0.0145], ["C", 0.6671, 0.1693, 0.0137], ["C", 0.8324, 0.5041, 0.0142], ["C", 0.001, 0.8361, 0.0142], ["C", 0.002, 0.3398, 0.0125], ["Si", 0.1677, 0.6673, 0.0561], ["Si", 0.3332, 0.0006, 0.056], ["Si", 0.167, 0.1673, 0.0566], ["Si", 0.3342, 0.5005, 0.056], ["Si", 0.5007, 0.834, 0.0558], ["Si", 0.5, 0.3345, 0.0553], ["Si", 0.6669, 0.6672, 0.056], ["Si", 0.8339, 0.0013, 0.0563], ["Si", 0.6668, 0.1671, 0.0559], ["Si", 0.8328, 0.5005, 0.0562], ["Si", 1.0, 0.8336, 0.0564], ["Si", 0.0002, 0.3343, 0.0556], ["C", 0.1667, 0.5, 0.0701], ["C", 0.3333, 0.8333, 0.0701], ["C", 0.1667, 1.0, 0.0701], ["C", 0.3333, 0.3333, 0.0701], ["C", 0.5, 0.6667, 0.0701], ["C", 0.5, 0.1667, 0.0701], ["C", 0.6667, 0.5, 0.0701], ["C", 0.8333, 0.8333, 0.0701], ["C", 0.6667, 1.0, 0.0701], ["C", 0.8333, 0.3333, 0.0701], ["C", 0.0, 0.6667, 0.0701], ["C", 0.0, 0.1667, 0.0701], ["Si", 0.1667, 0.5, 0.1124], ["Si", 0.3333, 0.8333, 0.1124], ["Si", 0.1667, 1.0, 0.1124], ["Si", 0.3333, 0.3333, 0.1124], ["Si", 0.5, 0.6667, 0.1124], ["Si", 0.5, 0.1667, 0.1124], ["Si", 0.6667, 0.5, 0.1124], ["Si", 0.8333, 0.8333, 0.1124], ["Si", 0.6667, 1.0, 0.1124], ["Si", 0.8333, 0.3333, 0.1124], ["Si", 0.0, 0.6667, 0.1124], ["Si", 0.0, 0.1667, 0.1124], ["C", 0.1667, 0.6667, 0.1264], ["C", 0.3333, 0.0, 0.1264], ["C", 0.1667, 0.1667, 0.1264], ["C", 0.3333, 0.5, 0.1264], ["C", 0.5, 0.8333, 0.1264], ["C", 0.5, 0.3333, 0.1264], ["C", 0.6667, 0.6667, 0.1264], ["C", 0.8333, 0.0, 0.1264], ["C", 0.6667, 0.1667, 0.1264], ["C", 0.8333, 0.5, 0.1264], ["C", 0.0, 0.8333, 0.1264], ["C", 0.0, 0.3333, 0.1264], ["Si", 0.1667, 0.6667, 0.1686], ["Si", 0.3333, 0.0, 0.1686], ["Si", 0.1667, 0.1667, 0.1686], ["Si", 0.3333, 0.5, 0.1686], ["Si", 0.5, 0.8333, 0.1686], ["Si", 0.5, 0.3333, 0.1686], ["Si", 0.6667, 0.6667, 0.1686], ["Si", 0.8333, 0.0, 0.1686], ["Si", 0.6667, 0.1667, 0.1686], ["Si", 0.8333, 0.5, 0.1686], ["Si", 0.0, 0.8333, 0.1686], ["Si", 0.0, 0.3333, 0.1686], ["C", 1.0, 0.5, 0.1825], ["C", 0.1667, 0.8333, 0.1825], ["C", 0.0, 0.0, 0.1825], ["C", 0.1667, 0.3333, 0.1825], ["C", 0.3333, 0.6667, 0.1825], ["C", 0.3333, 0.1667, 0.1825], ["C", 0.5, 0.5, 0.1825], ["C", 0.6667, 0.8333, 0.1825], ["C", 0.5, 1.0, 0.1825], ["C", 0.6667, 0.3333, 0.1825], ["C", 0.8333, 0.6667, 0.1825], ["C", 0.8333, 0.1667, 0.1825], ["Si", 1.0, 0.5, 0.2247], ["Si", 0.1667, 0.8333, 0.2247], ["Si", 0.0, 0.0, 0.2247], ["Si", 0.1667, 0.3333, 0.2247], ["Si", 0.3333, 0.6667, 0.2247], ["Si", 0.3333, 0.1667, 0.2247], ["Si", 0.5, 0.5, 0.2247], ["Si", 0.6667, 0.8333, 0.2247], ["Si", 0.5, 1.0, 0.2247], ["Si", 0.6667, 0.3333, 0.2247], ["Si", 0.8333, 0.6667, 0.2247], ["Si", 0.8333, 0.1667, 0.2247], ["C", 0.1667, 0.6667, 0.2388], ["C", 0.3333, 0.0, 0.2388], ["C", 0.1667, 0.1667, 0.2388], ["C", 0.3333, 0.5, 0.2388], ["C", 0.5, 0.8333, 0.2388], ["C", 0.5, 0.3333, 0.2388], ["C", 0.6667, 0.6667, 0.2388], ["C", 0.8333, 0.0, 0.2388], ["C", 0.6667, 0.1667, 0.2388], ["C", 0.8333, 0.5, 0.2388], ["C", 0.0, 0.8333, 0.2388], ["C", 0.0, 0.3333, 0.2388], ["H", 0.1667, 0.6667, 0.2627], ["H", 0.3333, 0.0, 0.2627], ["H", 0.1667, 0.1667, 0.2627], ["H", 0.3333, 0.5, 0.2627], ["H", 0.5, 0.8333, 0.2627], ["H", 0.5, 0.3333, 0.2627], ["H", 0.6667, 0.6667, 0.2627], ["H", 0.8333, 0.0, 0.2627], ["H", 0.6667, 0.1667, 0.2627], ["H", 0.8333, 0.5, 0.2627], ["H", 0.0, 0.8333, 0.2627], ["H", 0.0, 0.3333, 0.2627], ["O", 0.8251, 0.1695, 0.9626], ["Be", 0.5239, 0.8955, 0.6708], ["O", 0.1988, 0.2055, 0.7537], ["Mg", 0.5227, 0.9016, 0.825], ["O", 0.0054, 0.1763, 0.6978], ["Be", 0.7227, 0.8209, 0.8205], ["O", 0.8393, 0.3601, 0.699], ["Mg", 0.8469, 0.4777, 0.8286], ["O", 0.8405, 0.9592, 0.9025], ["Mg", 0.8812, 0.6295, 0.8845], ["O", 0.7908, 0.353, 0.7609], ["Be", 0.9262, 0.2529, 0.8369], ["Mg", 0.6242, 0.4593, 0.9387], ["O", 0.3354, 0.3326, 0.699], ["Mg", 0.338, 0.5006, 0.6729], ["Mg", 0.9379, 0.1735, 0.9057], ["Be", 0.6295, 0.1781, 0.8326], ["O", 0.2608, 0.5389, 0.8525], ["O", 0.1569, 0.8263, 0.9631], ["Mg", 0.6903, 0.4601, 0.7796], ["O", 0.7912, 0.2787, 0.8396], ["O", 0.5162, 0.5349, 0.9611], ["Mg", 0.6777, 0.1833, 0.6741], ["O", 0.8329, 0.6755, 0.6487], ["Mg", 0.9822, 0.5134, 0.7284], ["Mg", 0.3675, 0.5487, 0.8159], ["O", 0.1044, 0.6718, 0.7552], ["Mg", 0.3566, 0.6737, 0.8885], ["Be", 0.5886, 0.5779, 0.7186], ["O", 0.0477, 0.3806, 0.9217], ["O", 0.8265, 0.4446, 0.9038], ["O", 0.0731, 0.9981, 0.8494], ["Be", 0.3796, 0.6977, 0.7126], ["O", 0.8181, 0.8368, 0.6992], ["O", 0.1746, 0.0057, 0.6999], ["Mg", 0.124, 0.8462, 0.7314], ["Mg", 0.6497, 0.9951, 0.943], ["O", 0.8335, 0.1743, 0.6485], ["Mg", 0.4246, 0.1243, 0.7843], ["O", 0.1796, 0.3185, 0.9643], ["Be", 0.4517, 0.6301, 0.9391], ["O", 0.0162, 0.0158, 0.9645], ["Mg", 0.3322, 0.0057, 0.6714], ["O", 0.5057, 0.1487, 0.8576], ["O", 0.6565, 0.4993, 0.7014], ["O", 0.3375, 0.4882, 0.9149], ["O", 0.1694, 0.8389, 0.6482], ["Mg", 0.9935, 0.3315, 0.6749], ["Be", 0.6788, 0.5976, 0.8314], ["Be", 0.8695, 0.9117, 0.7722], ["Mg", 0.512, 0.6746, 0.7707], ["Mg", 0.1666, 0.1736, 0.674], ["Mg", 0.6453, 0.9249, 0.8868], ["O", 0.3587, 0.4694, 0.7743], ["Be", 0.9985, 0.7189, 0.9486], ["O", 0.6986, 0.1181, 0.9055], ["Mg", 0.0033, 0.8411, 0.6739], ["O", 0.3431, 0.6553, 0.9629], ["Be", 0.1566, 0.8051, 0.9037], ["O", 0.9946, 0.5344, 0.9638], ["O", 0.1413, 0.1897, 0.9174], ["O", 0.3189, 0.2166, 0.8065], ["Mg", 0.4989, 0.3416, 0.6734], ["O", 0.883, 0.6147, 0.7962], ["O", 0.009, 0.6056, 0.8541], ["Mg", 0.3019, 0.7963, 0.7719], ["O", 0.3357, 0.1717, 0.6483], ["Mg", 0.6513, 0.2694, 0.8904], ["Mg", 0.1773, 0.6759, 0.6732], ["O", 0.5042, 0.1659, 0.701], ["O", 0.6929, 0.8556, 0.9639], ["O", 0.4622, 0.7938, 0.7432], ["O", 0.0238, 0.2902, 0.8656], ["Be", 0.3422, 0.3085, 0.7754], ["O", 0.5283, 0.3768, 0.9006], ["O", 0.3061, 0.1554, 0.9627], ["O", 0.3713, 0.8271, 0.6917], ["Be", 0.3969, 0.9931, 0.8727], ["O", 0.158, 0.7984, 0.8059], ["Mg", 0.2482, 0.3926, 0.7325], ["O", 0.6663, 0.3406, 0.6489], ["Mg", 0.8371, 0.0142, 0.6739], ["O", 0.6477, 0.9959, 0.6955], ["Be", 0.1575, 0.1591, 0.9516], ["O", 0.695, 0.9098, 0.8444], ["Mg", 0.8574, 0.8685, 0.9395], ["Mg", 0.2163, 0.7032, 0.8368], ["Be", 0.3966, 0.3975, 0.8968], ["Be", 0.0384, 0.685, 0.7842], ["Mg", 0.4448, 0.2931, 0.8425], ["Be", 0.1934, 0.377, 0.8626], ["Mg", 0.8082, 0.1818, 0.7791], ["O", 0.3251, 0.6536, 0.6476], ["Mg", 0.8527, 0.3493, 0.9411], ["Mg", 0.4755, 0.9784, 0.7224], ["O", 0.8758, 0.8928, 0.8055], ["O", 0.0024, 0.772, 0.9149], ["Mg", 0.0208, 0.4741, 0.885], ["O", 0.385, 0.7315, 0.8032], ["O", 0.49, 0.0009, 0.9632], ["O", 0.0053, 0.5059, 0.6493], ["O", 0.5786, 0.0879, 0.8037], ["Mg", 0.3363, 0.1705, 0.7262], ["O", 0.3344, 0.9821, 0.7515], ["O", 0.9616, 0.8734, 0.7495], ["Mg", 0.0164, 0.0737, 0.7321], ["O", 0.1846, 0.6771, 0.9039], ["Mg", 0.6635, 0.3296, 0.7257], ["O", 0.6793, 0.3438, 0.9625], ["O", 0.5229, 0.7689, 0.915], ["O", 0.8136, 0.0066, 0.7564], ["O", 0.6533, 0.845, 0.6489], ["Mg", 0.1647, 0.5764, 0.9409], ["Mg", 0.3274, 0.0016, 0.9439], ["Mg", 0.0945, 0.1223, 0.8125], ["O", 0.2166, 0.5392, 0.7078], ["O", 0.5046, 0.6471, 0.7017], ["Mg", 0.8387, 0.5177, 0.6741], ["Mg", 0.9887, 0.8008, 0.8248], ["O", 0.5028, 0.5051, 0.6479], ["O", 0.8464, 0.6854, 0.9626], ["O", 0.0102, 0.6818, 0.6993], ["O", 0.5982, 0.6622, 0.8128], ["Mg", 0.8746, 0.9142, 0.8632], ["O", 0.9982, 0.0018, 0.6488], ["O", 0.6758, 0.6784, 0.7462], ["O", 0.5047, 0.005, 0.6481], ["O", 0.9683, 0.213, 0.8077], ["Mg", 0.1886, 0.1019, 0.8843], ["Be", 0.1822, 0.3523, 0.9285], ["Mg", 0.6659, 0.8684, 0.7249], ["O", 0.4982, 0.3085, 0.7593], ["Mg", 0.6648, 0.6822, 0.6696], ["O", 0.3027, 0.3182, 0.8669], ["O", 0.1662, 0.3386, 0.6488], ["O", 0.8025, 0.704, 0.8531], ["Be", 0.8293, 0.7724, 0.7297], ["O", 0.282, 0.975, 0.8983], ["O", 0.4018, 0.859, 0.8614], ["O", 0.6373, 0.4374, 0.826]]}, "structure_after_r2scan": {"lattice_angstrom": [[9.228, 5.328, 0.0], [-9.228, 5.328, 0.0], [0.0, 0.0, 44.817]], "sites_fractional": [["Si", 0.0009, 0.4987, 0.612], ["Si", 0.1673, 0.8321, 0.6109], ["Si", 0.9988, 0.9976, 0.6118], ["Si", 0.1661, 0.3316, 0.6118], ["Si", 0.3312, 0.6607, 0.6111], ["Si", 0.3333, 0.1655, 0.6114], ["Si", 0.4994, 0.4977, 0.6109], ["Si", 0.6622, 0.8334, 0.6117], ["Si", 0.5001, 0.9977, 0.6109], ["Si", 0.6663, 0.3322, 0.612], ["Si", 0.8334, 0.666, 0.6115], ["Si", 0.8331, 0.1658, 0.6116], ["C", 0.1661, 0.6649, 0.5974], ["C", 0.334, 0.9994, 0.5975], ["C", 0.1658, 0.1647, 0.5979], ["C", 0.3328, 0.4962, 0.597], ["C", 0.4971, 0.8307, 0.5972], ["C", 0.5003, 0.3318, 0.5975], ["C", 0.6664, 0.6672, 0.598], ["C", 0.832, 0.9985, 0.598], ["C", 0.6665, 0.1658, 0.5977], ["C", 0.8334, 0.499, 0.5981], ["C", 0.9999, 0.8321, 0.5976], ["C", 0.9998, 0.3321, 0.5978], ["Si", 0.1664, 0.6662, 0.5554], ["Si", 0.3335, 0.9999, 0.5553], ["Si", 0.1665, 0.1664, 0.5556], ["Si", 0.333, 0.499, 0.5552], ["Si", 0.4993, 0.8327, 0.5553], ["Si", 0.5, 0.3329, 0.5554], ["Si", 0.6666, 0.667, 0.5556], ["Si", 0.8331, 0.9997, 0.5556], ["Si", 0.6667, 0.1667, 0.5555], ["Si", 0.8334, 0.4998, 0.5557], ["Si", 0.9999, 0.833, 0.5554], ["Si", 0.0, 0.3332, 0.5555], ["C", 0.1667, 0.5, 0.5414], ["C", 0.3333, 0.8333, 0.5414], ["C", 0.1667, 1.0, 0.5414], ["C", 0.3333, 0.3333, 0.5414], ["C", 0.5, 0.6667, 0.5414], ["C", 0.5, 0.1667, 0.5414], ["C", 0.6667, 0.5, 0.5414], ["C", 0.8333, 0.8333, 0.5414], ["C", 0.6667, 1.0, 0.5414], ["C", 0.8333, 0.3333, 0.5414], ["C", 0.0, 0.6667, 0.5414], ["C", 0.0, 0.1667, 0.5414], ["Si", 0.1667, 0.5, 0.4991], ["Si", 0.3333, 0.8333, 0.4991], ["Si", 0.1667, 1.0, 0.4991], ["Si", 0.3333, 0.3333, 0.4991], ["Si", 0.5, 0.6667, 0.4991], ["Si", 0.5, 0.1667, 0.4991], ["Si", 0.6667, 0.5, 0.4991], ["Si", 0.8333, 0.8333, 0.4991], ["Si", 0.6667, 1.0, 0.4991], ["Si", 0.8333, 0.3333, 0.4991], ["Si", 0.0, 0.6667, 0.4991], ["Si", 0.0, 0.1667, 0.4991], ["C", 0.1667, 0.6667, 0.485], ["C", 0.3333, 0.0, 0.485], ["C", 0.1667, 0.1667, 0.485], ["C", 0.3333, 0.5, 0.485], ["C", 0.5, 0.8333, 0.485], ["C", 0.5, 0.3333, 0.485], ["C", 0.6667, 0.6667, 0.485], ["C", 0.8333, 0.0, 0.485], ["C", 0.6667, 0.1667, 0.485], ["C", 0.8333, 0.5, 0.485], ["C", 0.0, 0.8333, 0.485], ["C", 0.0, 0.3333, 0.485], ["Si", 0.1667, 0.6667, 0.4429], ["Si", 0.3333, 0.0, 0.4429], ["Si", 0.1667, 0.1667, 0.4429], ["Si", 0.3333, 0.5, 0.4429], ["Si", 0.5, 0.8333, 0.4429], ["Si", 0.5, 0.3333, 0.4429], ["Si", 0.6667, 0.6667, 0.4429], ["Si", 0.8333, 0.0, 0.4429], ["Si", 0.6667, 0.1667, 0.4429], ["Si", 0.8333, 0.5, 0.4429], ["Si", 0.0, 0.8333, 0.4429], ["Si", 0.0, 0.3333, 0.4429], ["C", 1.0, 0.5, 0.429], ["C", 0.1667, 0.8333, 0.429], ["C", 0.0, 0.0, 0.429], ["C", 0.1667, 0.3333, 0.429], ["C", 0.3333, 0.6667, 0.429], ["C", 0.3333, 0.1667, 0.429], ["C", 0.5, 0.5, 0.429], ["C", 0.6667, 0.8333, 0.429], ["C", 0.5, 1.0, 0.429], ["C", 0.6667, 0.3333, 0.429], ["C", 0.8333, 0.6667, 0.429], ["C", 0.8333, 0.1667, 0.429], ["Si", 1.0, 0.5, 0.3867], ["Si", 0.1667, 0.8333, 0.3867], ["Si", 0.0, 0.0, 0.3867], ["Si", 0.1667, 0.3333, 0.3867], ["Si", 0.3333, 0.6667, 0.3867], ["Si", 0.3333, 0.1667, 0.3867], ["Si", 0.5, 0.5, 0.3867], ["Si", 0.6667, 0.8333, 0.3867], ["Si", 0.5, 1.0, 0.3867], ["Si", 0.6667, 0.3333, 0.3867], ["Si", 0.8333, 0.6667, 0.3867], ["Si", 0.8333, 0.1667, 0.3867], ["C", 0.1667, 0.6667, 0.3727], ["C", 0.3333, 0.0, 0.3727], ["C", 0.1667, 0.1667, 0.3727], ["C", 0.3333, 0.5, 0.3727], ["C", 0.5, 0.8333, 0.3727], ["C", 0.5, 0.3333, 0.3727], ["C", 0.6667, 0.6667, 0.3727], ["C", 0.8333, 0.0, 0.3727], ["C", 0.6667, 0.1667, 0.3727], ["C", 0.8333, 0.5, 0.3727], ["C", 0.0, 0.8333, 0.3727], ["C", 0.0, 0.3333, 0.3727], ["H", 0.1667, 0.6667, 0.3488], ["H", 0.3333, 0.0, 0.3488], ["H", 0.1667, 0.1667, 0.3488], ["H", 0.3333, 0.5, 0.3488], ["H", 0.5, 0.8333, 0.3488], ["H", 0.5, 0.3333, 0.3488], ["H", 0.6667, 0.6667, 0.3488], ["H", 0.8333, 0.0, 0.3488], ["H", 0.6667, 0.1667, 0.3488], ["H", 0.8333, 0.5, 0.3488], ["H", 0.0, 0.8333, 0.3488], ["H", 0.0, 0.3333, 0.3488], ["Si", 0.9981, 0.5063, 0.0002], ["Si", 0.1641, 0.8317, 0.0007], ["Si", 0.0012, 0.0011, 0.0014], ["Si", 0.1682, 0.3319, 0.0001], ["Si", 0.3358, 0.6645, 0.9992], ["Si", 0.3302, 0.1663, 0.0005], ["Si", 0.501, 0.5073, 0.9989], ["Si", 0.6711, 0.8374, 0.0001], ["Si", 0.4973, 0.9998, 0.9999], ["Si", 0.6669, 0.3332, 0.9993], ["Si", 0.8336, 0.6699, 0.0004], ["Si", 0.8318, 0.1669, 0.999], ["C", 0.1691, 0.6676, 0.0136], ["C", 0.3312, 0.0001, 0.0137], ["C", 0.167, 0.1671, 0.0151], ["C", 0.3333, 0.4994, 0.0141], ["C", 0.5005, 0.8337, 0.0132], ["C", 0.4993, 0.3357, 0.0122], ["C", 0.6674, 0.669, 0.0139], ["C", 0.8357, 0.0036, 0.0144], ["C", 0.6652, 0.1665, 0.0138], ["C", 0.8311, 0.5012, 0.0141], ["C", 0.0001, 0.8338, 0.015], ["C", 0.0005, 0.3367, 0.0122], ["Si", 0.1673, 0.6666, 0.056], ["Si", 0.3327, 0.9999, 0.0562], ["Si", 0.1668, 0.1667, 0.0567], ["Si", 0.3334, 0.4998, 0.0561], ["Si", 0.5001, 0.8332, 0.0557], ["Si", 0.4998, 0.334, 0.0555], ["Si", 0.6667, 0.6669, 0.056], ["Si", 0.8336, 0.0008, 0.0562], ["Si", 0.6664, 0.1664, 0.0559], ["Si", 0.8327, 0.5, 0.0561], ["Si", 0.9999, 0.8333, 0.0566], ["Si", 1.0, 0.3339, 0.0555], ["C", 0.1667, 0.5, 0.0701], ["C", 0.3333, 0.8333, 0.0701], ["C", 0.1667, 1.0, 0.0701], ["C", 0.3333, 0.3333, 0.0701], ["C", 0.5, 0.6667, 0.0701], ["C", 0.5, 0.1667, 0.0701], ["C", 0.6667, 0.5, 0.0701], ["C", 0.8333, 0.8333, 0.0701], ["C", 0.6667, 1.0, 0.0701], ["C", 0.8333, 0.3333, 0.0701], ["C", 0.0, 0.6667, 0.0701], ["C", 0.0, 0.1667, 0.0701], ["Si", 0.1667, 0.5, 0.1124], ["Si", 0.3333, 0.8333, 0.1124], ["Si", 0.1667, 1.0, 0.1124], ["Si", 0.3333, 0.3333, 0.1124], ["Si", 0.5, 0.6667, 0.1124], ["Si", 0.5, 0.1667, 0.1124], ["Si", 0.6667, 0.5, 0.1124], ["Si", 0.8333, 0.8333, 0.1124], ["Si", 0.6667, 1.0, 0.1124], ["Si", 0.8333, 0.3333, 0.1124], ["Si", 0.0, 0.6667, 0.1124], ["Si", 0.0, 0.1667, 0.1124], ["C", 0.1667, 0.6667, 0.1264], ["C", 0.3333, 0.0, 0.1264], ["C", 0.1667, 0.1667, 0.1264], ["C", 0.3333, 0.5, 0.1264], ["C", 0.5, 0.8333, 0.1264], ["C", 0.5, 0.3333, 0.1264], ["C", 0.6667, 0.6667, 0.1264], ["C", 0.8333, 0.0, 0.1264], ["C", 0.6667, 0.1667, 0.1264], ["C", 0.8333, 0.5, 0.1264], ["C", 0.0, 0.8333, 0.1264], ["C", 0.0, 0.3333, 0.1264], ["Si", 0.1667, 0.6667, 0.1686], ["Si", 0.3333, 0.0, 0.1686], ["Si", 0.1667, 0.1667, 0.1686], ["Si", 0.3333, 0.5, 0.1686], ["Si", 0.5, 0.8333, 0.1686], ["Si", 0.5, 0.3333, 0.1686], ["Si", 0.6667, 0.6667, 0.1686], ["Si", 0.8333, 0.0, 0.1686], ["Si", 0.6667, 0.1667, 0.1686], ["Si", 0.8333, 0.5, 0.1686], ["Si", 0.0, 0.8333, 0.1686], ["Si", 0.0, 0.3333, 0.1686], ["C", 1.0, 0.5, 0.1825], ["C", 0.1667, 0.8333, 0.1825], ["C", 0.0, 0.0, 0.1825], ["C", 0.1667, 0.3333, 0.1825], ["C", 0.3333, 0.6667, 0.1825], ["C", 0.3333, 0.1667, 0.1825], ["C", 0.5, 0.5, 0.1825], ["C", 0.6667, 0.8333, 0.1825], ["C", 0.5, 1.0, 0.1825], ["C", 0.6667, 0.3333, 0.1825], ["C", 0.8333, 0.6667, 0.1825], ["C", 0.8333, 0.1667, 0.1825], ["Si", 1.0, 0.5, 0.2247], ["Si", 0.1667, 0.8333, 0.2247], ["Si", 0.0, 0.0, 0.2247], ["Si", 0.1667, 0.3333, 0.2247], ["Si", 0.3333, 0.6667, 0.2247], ["Si", 0.3333, 0.1667, 0.2247], ["Si", 0.5, 0.5, 0.2247], ["Si", 0.6667, 0.8333, 0.2247], ["Si", 0.5, 1.0, 0.2247], ["Si", 0.6667, 0.3333, 0.2247], ["Si", 0.8333, 0.6667, 0.2247], ["Si", 0.8333, 0.1667, 0.2247], ["C", 0.1667, 0.6667, 0.2388], ["C", 0.3333, 0.0, 0.2388], ["C", 0.1667, 0.1667, 0.2388], ["C", 0.3333, 0.5, 0.2388], ["C", 0.5, 0.8333, 0.2388], ["C", 0.5, 0.3333, 0.2388], ["C", 0.6667, 0.6667, 0.2388], ["C", 0.8333, 0.0, 0.2388], ["C", 0.6667, 0.1667, 0.2388], ["C", 0.8333, 0.5, 0.2388], ["C", 0.0, 0.8333, 0.2388], ["C", 0.0, 0.3333, 0.2388], ["H", 0.1667, 0.6667, 0.2627], ["H", 0.3333, 0.0, 0.2627], ["H", 0.1667, 0.1667, 0.2627], ["H", 0.3333, 0.5, 0.2627], ["H", 0.5, 0.8333, 0.2627], ["H", 0.5, 0.3333, 0.2627], ["H", 0.6667, 0.6667, 0.2627], ["H", 0.8333, 0.0, 0.2627], ["H", 0.6667, 0.1667, 0.2627], ["H", 0.8333, 0.5, 0.2627], ["H", 0.0, 0.8333, 0.2627], ["H", 0.0, 0.3333, 0.2627], ["O", 0.818, 0.1645, 0.9626], ["Be", 0.5238, 0.8859, 0.6706], ["O", 0.1892, 0.1821, 0.752], ["Mg", 0.5122, 0.8667, 0.8256], ["O", 0.0036, 0.1642, 0.6979], ["Be", 0.7148, 0.7876, 0.8212], ["O", 0.8436, 0.3526, 0.6991], ["Mg", 0.8327, 0.4436, 0.8302], ["O", 0.8349, 0.9389, 0.9033], ["Mg", 0.8661, 0.5992, 0.886], ["O", 0.747, 0.2906, 0.7634], ["Be", 0.9097, 0.2175, 0.8373], ["Mg", 0.5065, 0.3491, 0.9458], ["O", 0.3343, 0.3214, 0.6985], ["Mg", 0.3366, 0.4899, 0.6721], ["Mg", 0.9228, 0.1525, 0.9058], ["Be", 0.6126, 0.1429, 0.833], ["O", 0.2457, 0.5089, 0.8518], ["O", 0.1539, 0.8226, 0.9636], ["Mg", 0.6717, 0.4124, 0.7814], ["O", 0.7756, 0.2428, 0.8386], ["O", 0.5031, 0.5187, 0.962], ["Mg", 0.6752, 0.1717, 0.6736], ["O", 0.8324, 0.668, 0.6485], ["Mg", 0.0142, 0.5139, 0.7224], ["Mg", 0.3553, 0.5177, 0.8153], ["O", 0.0954, 0.649, 0.7545], ["Mg", 0.3475, 0.6443, 0.8878], ["Be", 0.5832, 0.5626, 0.7178], ["O", 0.0363, 0.3589, 0.9219], ["O", 0.8147, 0.4089, 0.9005], ["O", 0.0592, 0.9613, 0.851], ["Be", 0.3762, 0.6838, 0.712], ["O", 0.8167, 0.8249, 0.6988], ["O", 0.1726, 0.9933, 0.6993], ["Mg", 0.1205, 0.8301, 0.7311], ["Mg", 0.6446, 0.9886, 0.944], ["O", 0.8316, 0.1652, 0.6484], ["Mg", 0.4133, 0.0962, 0.7836], ["O", 0.1751, 0.3082, 0.9641], ["Be", 0.4458, 0.6106, 0.9393], ["O", 0.0153, 0.0088, 0.9648], ["Mg", 0.3326, 0.9984, 0.6711], ["O", 0.4905, 0.1173, 0.8577], ["O", 0.6557, 0.4871, 0.7012], ["O", 0.3246, 0.4597, 0.9142], ["O", 0.1707, 0.8344, 0.6476], ["Mg", 0.9931, 0.3194, 0.6739], ["Be", 0.6614, 0.5618, 0.832], ["Be", 0.8602, 0.8814, 0.7722], ["Mg", 0.5008, 0.6485, 0.7704], ["Mg", 0.1651, 0.1627, 0.6737], ["Mg", 0.6361, 0.8966, 0.8878], ["O", 0.3449, 0.4427, 0.7737], ["Be", 0.9952, 0.7057, 0.9493], ["O", 0.6814, 0.088, 0.9051], ["Mg", 0.004, 0.8327, 0.6732], ["O", 0.3363, 0.644, 0.9627], ["Be", 0.149, 0.7775, 0.9033], ["O", 0.9913, 0.5289, 0.9633], ["O", 0.1385, 0.1719, 0.9175], ["O", 0.2986, 0.1807, 0.8057], ["Mg", 0.4985, 0.3323, 0.6731], ["O", 0.8688, 0.5725, 0.7961], ["O", 0.9981, 0.5835, 0.8539], ["Mg", 0.2923, 0.7714, 0.7718], ["O", 0.3353, 0.1644, 0.6482], ["Mg", 0.6291, 0.2374, 0.8914], ["Mg", 0.1792, 0.6723, 0.6704], ["O", 0.5029, 0.1529, 0.7008], ["O", 0.6867, 0.8493, 0.9641], ["O", 0.4537, 0.7726, 0.7431], ["O", 0.0089, 0.2627, 0.8659], ["Be", 0.3262, 0.2788, 0.7747], ["O", 0.4814, 0.3092, 0.9036], ["O", 0.3176, 0.1602, 0.9625], ["O", 0.3705, 0.8141, 0.6913], ["Be", 0.3861, 0.9628, 0.8727], ["O", 0.1442, 0.7664, 0.8054], ["Mg", 0.2377, 0.3687, 0.7316], ["O", 0.6662, 0.3325, 0.6489], ["Mg", 0.8345, 0.0034, 0.6737], ["O", 0.6459, 0.983, 0.6958], ["Be", 0.1524, 0.1496, 0.952], ["O", 0.6851, 0.8758, 0.8451], ["Mg", 0.8484, 0.8521, 0.9411], ["Mg", 0.206, 0.6748, 0.8361], ["Be", 0.3678, 0.3547, 0.8964], ["Be", 0.0243, 0.6529, 0.7836], ["Mg", 0.423, 0.2537, 0.8414], ["Be", 0.1768, 0.3467, 0.8614], ["Mg", 0.79, 0.143, 0.7806], ["O", 0.3241, 0.6444, 0.647], ["Mg", 0.8417, 0.3438, 0.941], ["Mg", 0.4735, 0.9635, 0.7227], ["O", 0.8673, 0.8585, 0.8055], ["O", 0.9966, 0.7445, 0.9148], ["Mg", 0.012, 0.4497, 0.8843], ["O", 0.373, 0.701, 0.8028], ["O", 0.4847, 0.9953, 0.9634], ["O", 0.0042, 0.4981, 0.6489], ["O", 0.5567, 0.0483, 0.8048], ["Mg", 0.3328, 0.1558, 0.7258], ["O", 0.3258, 0.9574, 0.7506], ["O", 0.9548, 0.8492, 0.749], ["Mg", 0.0059, 0.051, 0.7316], ["O", 0.1768, 0.6496, 0.9032], ["Mg", 0.6673, 0.3129, 0.7254], ["O", 0.6675, 0.3343, 0.9627], ["O", 0.5141, 0.7367, 0.9143], ["O", 0.804, 0.9777, 0.7571], ["O", 0.6515, 0.837, 0.6488], ["Mg", 0.1577, 0.5543, 0.9406], ["Mg", 0.3197, 0.9877, 0.9434], ["Mg", 0.0746, 0.0798, 0.8135], ["O", 0.2089, 0.5232, 0.7074], ["O", 0.5003, 0.6336, 0.7007], ["Mg", 0.8381, 0.508, 0.6736], ["Mg", 0.9755, 0.7598, 0.8263], ["O", 0.5023, 0.4969, 0.6476], ["O", 0.8527, 0.6892, 0.9639], ["O", 0.0166, 0.6739, 0.6974], ["O", 0.5864, 0.6304, 0.813], ["Mg", 0.8617, 0.8796, 0.8648], ["O", 0.9967, 0.9942, 0.6486], ["O", 0.6679, 0.665, 0.7451], ["O", 0.5041, 0.9972, 0.6481], ["O", 0.9536, 0.1747, 0.8088], ["Mg", 0.176, 0.0708, 0.885], ["Be", 0.1704, 0.3328, 0.928], ["Mg", 0.659, 0.8485, 0.7249], ["O", 0.4799, 0.2826, 0.7599], ["Mg", 0.6635, 0.6732, 0.6689], ["O", 0.2849, 0.2868, 0.8654], ["O", 0.1649, 0.3299, 0.6486], ["O", 0.7847, 0.6684, 0.8538], ["Be", 0.8224, 0.7539, 0.729], ["O", 0.2731, 0.9467, 0.8986], ["O", 0.3902, 0.8283, 0.8614], ["O", 0.62, 0.4013, 0.8273]]}, "definitions": "The barrier for holes is the channel's valence edge less the insulator's, and that for electrons is the insulator's conduction edge less the channel's. By our own rule, the glass's valence edge passes over one filled level for every 20 anions, which in oxides usually puts it 0.2 to 0.7 eV under the highest, and with nitrogen can put it further. Its conduction edge passes over up to as many empty levels that are spread over fewer than ten atoms.", "run_times": ["r²SCAN and HSE06 on the channel's crystal (8 atoms): 8 s on 16 vCPUs (Intel Xeon).", "melt, quench and vibrations of the glass with PET-MAD, 6 runs (140 atoms): 1,816 to 5,240 s each on 4 vCPUs (AMD EPYC, Intel Xeon).", "r²SCAN relaxation of the glass in the DFT code, 6 runs (140 atoms): 173 to 536 s each on 16 vCPUs (AMD EPYC, Intel Xeon).", "levels of the glass in the DFT code, once with HSE06 and twice with dielectric-dependent PBE0, 6 runs (140 atoms): 288 to 560 s each on 16 vCPUs (AMD EPYC, Intel Xeon).", "melt and quench of the insulator on the channel with PET-MAD, 10 runs (308 atoms): 666 to 1,912 s each on 16 vCPUs (AMD EPYC, Intel Xeon).", "r²SCAN relaxation of the stack in the DFT code, 10 runs (404 atoms): 232 to 418 s each on 16 vCPUs (Intel Xeon)."]}